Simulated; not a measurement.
{"formula": "SrGeBi", "space_group": "Cmcm", "property": "relaxed structure and formation energy", "method": {"name": "r²SCAN+rVV10", "program": "dft"}, "notes": ["A learned potential took the relaxation's first steps, and DFT finished it. No distortion of lower symmetry was looked for, except any that an order of spins or orbitals brings, so the crystal may be unstable against one.", "The values with spin–orbit coupling rest on a further run, with no atom moved. All the others leave it out.", "The hull is built from a list of measured and predicted phases of these elements, in the same method. Most of those were relaxed by a learned potential and then loosely by DFT, which in a few left the potential's cell as it was.", "Without spin–orbit coupling, which lowers free atoms of Tl, Pb, Bi and Po, the cohesive energy is too high.", "The states at the Fermi level are averaged over about 0.1 eV.", "Our list of phases has no other structure of this formula, so none was compared."], "structure": {"cell": {"a": 4.5, "b": 19.058, "c": 4.155}, "sites": [["Sr", "4c", 0, 0.0966, 0.25], ["Ge", "4c", 0, 0.4609, 0.25], ["Bi", "4c", 0, 0.2806, 0.25]], "relaxed_in": "r²SCAN+rVV10", "before_relaxation": {"source": "a calculated one from the Alexandria database", "space_group": "Cmcm", "cell": {"a": 4.57, "b": 18.987, "c": 4.232}, "sites": [["Sr", "4c", 0, 0.096, 0.25], ["Ge", "4c", 0, 0.4593, 0.25], ["Bi", "4c", 0, 0.282, 0.25]]}}, "values": {"formation_energy_eV_per_atom": -0.537, "energy_above_hull_meV_per_atom": 144, "cohesive_energy_eV_per_atom": 3.39, "band_gap_eV": 0.0, "states_at_fermi_level_per_eV_per_atom": 0.39, "unenhanced_sommerfeld_coefficient_mJ_per_K2_per_mol_of_atoms": 0.92, "density_g_per_cm3": 6.88, "volume_Å3_per_atom": 29.7, "magnetic_order": "none", "formation_energy_with_spin_orbit_eV_per_atom": -0.54, "band_gap_with_spin_orbit_eV": 0.0, "states_at_fermi_level_with_spin_orbit_per_eV_per_atom": 0.4, "dimensions_of_bonding": 3, "is_polar": false, "nearest_neighbours_Å": {"Ge–Ge": 2.56, "Sr–Ge": 3.25, "Bi–Bi": 3.28}, "neighbours": {"Sr": "6 Ge (4 at 3.25 and 2 at 3.43 Å) and 5 Bi (1 at 3.51 and 4 at 3.85 Å)", "Ge": "2 Ge at 2.56 Å (109° apart), 6 Sr (4 at 3.25 and 2 at 3.43 Å) and 1 Bi at 3.44 Å", "Bi": "4 Bi at 3.28 Å, 1 Ge at 3.44 Å and 5 Sr (1 at 3.51 and 4 at 3.85 Å)"}, "lowest_mixture_of_other_formulas": [{"formula": "Sr11Bi10", "space_group": "I4/mmm", "share_of_atoms": 0.538, "formation_energy_eV_per_atom": -1.06, "structure_is_from": "the Materials Project"}, {"formula": "Ge", "share_of_atoms": 0.333}, {"formula": "Sr2Bi3", "space_group": "Pnna", "share_of_atoms": 0.128, "formation_energy_eV_per_atom": -0.855, "structure_is_from": "the Materials Project"}], "energy_above_that_mixture_meV_per_atom": 144}, "notes_on_the_results": {"notes": ["The formation energy is relative to fcc Sr (ferromagnetic in r²SCAN+rVV10, unlike the real metal; the moments lower that metal by about 8 meV per Sr atom), diamond Ge and rhombohedral Bi.", "No lower state came from starting with parallel or opposed spins."], "on_the_method": {"known_error": "On compounds with a large volume per atom in our tests, it missed measured formation enthalpies by 0.06 eV per atom and volumes by 1.7% on average. Its competing phases and elements may have used any of our builds. Put on one zero, their energies agreed within 0.13 meV per atom in nine of ten, but about one magnetic run in fifty ended in another state."}}, "run_times": {"relaxation_and_ground_state": ["The learned potential PET-MAD, first guess at the structure, which DFT may not use (6 atoms): 10 s on 4 vCPUs (AMD EPYC).", "r²SCAN+rVV10 single point, 9 runs (6 atoms): from 8 s (60 k-points, spin-polarised) to 22 s (512 k-points) on 4 vCPUs (Intel Xeon), summing to 1.9 min.", "r²SCAN+rVV10 single point, 4 runs (12 atoms, spin-polarised, light settings): from 9 s (120 k-points) to 17 s (135 k-points) on 16 vCPUs (Intel Xeon), summing to 60 s.", "r²SCAN+rVV10 relaxation (6 atoms, 243 k-points, 7 steps): 19 s on 16 vCPUs (Intel Xeon).", "r²SCAN+rVV10 single point with band energies (6 atoms, 270 k-points, bands at 238 k-points): 11 s on 16 vCPUs (Intel Xeon).", "r²SCAN+rVV10 single point with density of states (6 atoms, 100 k-points, 800-point k-mesh for the density of states): 15 s on 4 vCPUs (Intel Xeon).", "r²SCAN+rVV10+SOC single point with density of states (6 atoms, 100 k-points, 800-point k-mesh for the density of states): 12 s on 16 vCPUs (AMD EPYC).", "Together these used 36 vCPU-minutes."]}}